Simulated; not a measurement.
{"formula": "C7H13N13O5", "space_group": "P-1", "property": "relaxed structure and formation energy", "method": {"name": "r²SCAN+rVV10", "program": "dft", "known_error": "On molecular and organic crystals with hydrogen in our tests, none with a Hubbard U, it put 14 formation energies 0.1 eV per atom below their measured enthalpies, and made volumes 5% too small, on average. Its competing phases and elements may have used any of our builds. Put on one zero, their energies agreed within 0.13 meV per atom in nine of ten, but about one magnetic run in fifty ended in another state."}, "notes": ["The hull is built from a list of measured and predicted phases of these elements, in the same method. Most of those were relaxed by a learned potential and then loosely by DFT, which in a few left the potential's cell as it was.", "The formation energy leaves out zero-point energy, which matters with so much hydrogen, and in our tests those of compounds rich in N–H bonds lay 0.06 to 0.19 eV per atom below their measured enthalpies.", "The cohesive energy is relative to free atoms, and not to free molecules.", "An organic compound can lie far above the hull and still keep, since its bonds change only over high barriers.", "The groups are judged by their atoms' distances, and leave out bonds to metals.", "A label such as C1 counts that element's sites, in the structure's order.", "The formation energy is relative to graphite, H₂ molecules, O₂ molecules and N₂ molecules.", "Our list of phases has no other structure of this formula, so none was compared."], "caution": "Some of these results are doubtful; see the notes after them.", "values": {"formation_energy_eV_per_atom": -0.175, "energy_above_hull_meV_per_atom": 333, "cohesive_energy_eV_per_atom": 4.41, "band_gap_eV": 1.56, "gap_is_direct": true, "least_direct_gap_eV": 1.56, "density_g_per_cm3": 1.68, "volume_Å3_per_atom": 9.34, "magnetic_order": "none", "covalent_groups_of_non_metals_per_formula_unit": {"C7H5N13O": 1, "H2O": 4}, "dimensions_of_bonding": 0, "is_polar": false, "nearest_neighbours_Å": {"H–O": 0.97, "H–N": 1.01, "C–H": 1.08, "N–N": 1.28, "C–N": 1.31, "O–N": 1.34}, "neighbours": {"C1 and C3": "3 N at 1.32 to 1.39 Å", "C2 and C6": "2 N at 1.31 to 1.37 Å and 1 C at 1.44 Å", "C4 and C7": "1 H at 1.08 to 1.09 Å and 2 N at 1.31 to 1.36 Å (N–C–N 108 to 109°)", "C5": "1 N at 1.31 Å and 2 C at 1.44 Å", "H1, H2, H7, H8 and H13": "1 O at 0.97 to 0.98 Å, facing 1 N at 1.82 to 1.96 Å (O–H···N 149 to 168°)", "H3": "1 N at 1.06 Å, facing 1 O at 1.61 Å (N–H···O 162°)", "H4": "1 N at 1.01 Å, facing 1 O at 1.95 Å (N–H···O 166°)", "H5": "1 O at 0.98 Å, facing 1 O at 1.80 Å (O–H···O 162°)", "H6 and H11": "1 C at 1.08 to 1.09 Å", "H9 and H12": "1 O at 0.99 to 1.00 Å, facing 1 O at 1.63 to 1.73 Å (O–H···O 174 to 179°)", "H10": "1 N at 1.02 Å, facing 1 N at 1.99 Å (N–H···N 168°)", "O1, O2, O3 and O4": "2 H at 0.97 to 1.00 Å (107 to 108° apart)", "O5": "2 N at 1.34 and 1.39 Å (111° apart)", "N1, N4, N5, N6, N7, N8 and N12": "1 N at 1.28 to 1.37 Å and 1 C at 1.31 to 1.39 Å (N–N–C 106 to 119°)", "N2 and N9": "2 C at 1.34 to 1.38 Å and 1 N at 1.34 to 1.37 Å", "N3": "1 H at 1.06 Å, 1 C at 1.35 Å and 1 N at 1.37 Å (C–N–N 118°)", "N10 and N13": "1 C at 1.31 to 1.32 Å and 1 O at 1.34 to 1.39 Å (C–N–O 106°)", "N11": "2 H at 1.01 and 1.02 Å (117° apart) and 1 C at 1.34 Å"}, "lowest_mixture_of_other_formulas": [{"formula": "NH4CH2O2N", "space_group": "Ibam", "share_of_atoms": 0.507, "formation_energy_eV_per_atom": -0.731, "structure_is_from": "the Materials Project"}, {"formula": "N2", "space_group": "P4_2/mnm", "share_of_atoms": 0.237, "formation_energy_eV_per_atom": -0.047, "structure_is_from": "the Materials Project"}, {"formula": "NH4HCO3", "space_group": "Pccn", "share_of_atoms": 0.132, "formation_energy_eV_per_atom": -0.965, "structure_is_from": "the Materials Project"}, {"formula": "C", "share_of_atoms": 0.125}], "energy_above_that_mixture_meV_per_atom": 333}, "structure": {"cell": {"a": 7.409, "b": 8.226, "c": 12.477, "alpha": 91.96, "beta": 98.43, "gamma": 108.64}, "sites": [["C", "2i", 0.0236, 0.1994, 0.175], ["C", "2i", 0.049, 0.761, 0.5747], ["C", "2i", 0.114, 0.359, 0.0069], ["C", "2i", 0.1822, 0.1282, 0.4256], ["C", "2i", 0.2079, 0.7012, 0.6111], ["C", "2i", 0.3208, 0.6351, 0.5476], ["C", "2i", 0.3458, 0.5728, 0.0985], ["H", "2i", 0.0244, 0.2998, 0.6705], ["H", "2i", 0.064, 0.381, 0.7918], ["H", "2i", 0.1679, 1.0056, 0.7575], ["H", "2i", 0.2022, 0.6346, 0.3875], ["H", "2i", 0.2293, 0.8734, 0.2422], ["H", "2i", 0.275, 0.0667, 0.394], ["H", "2i", 0.2971, 0.0637, 0.0043], ["H", "2i", 0.3218, 0.1743, 0.6578], ["H", "2i", 0.3525, 0.0309, 0.1861], ["H", "2i", 0.3926, 0.5547, 0.4101], ["H", "2i", 0.4504, 0.6562, 0.1642], ["H", "2i", 0.4665, 0.1026, 0.7338], ["H", "2i", 0.4756, 0.2243, 0.0546], ["O", "2i", 0.0367, 0.6879, 0.2669], ["O", "2i", 0.3511, 0.9697, 0.2527], ["O", "2i", 0.3584, 0.1505, 0.7333], ["O", "2i", 0.3571, 0.1398, 0.0701], ["O", "2i", 0.4109, 0.6264, 0.7197], ["N", "2i", 0.0343, 0.7888, 0.0108], ["N", "2i", 0.0347, 0.1571, 0.3598], ["N", "2i", 0.0321, 0.9064, 0.7468], ["N", "2i", 0.0438, 0.2568, 0.5256], ["N", "2i", 0.0801, 0.8697, 0.9274], ["N", "2i", 0.1628, 0.3481, 0.2001], ["N", "2i", 0.1898, 0.1876, 0.5251], ["N", "2i", 0.1915, 0.464, 0.9349], ["N", "2i", 0.2077, 0.4255, 0.1104], ["N", "2i", 0.2672, 0.6939, 0.7146], ["N", "2i", 0.3147, 0.6229, 0.4398], ["N", "2i", 0.3353, 0.5953, 0.9927], ["N", "2i", 0.4452, 0.5895, 0.6167]], "relaxed_in": "r²SCAN+rVV10", "before_relaxation": {"source": "a measured one from the Crystallography Open Database", "space_group": "P-1", "cell": {"a": 7.447, "b": 8.499, "c": 12.628, "alpha": 92.2, "beta": 97.42, "gamma": 108.67}, "sites": [["C", "2i", 0.0275, 0.2016, 0.1775], ["C", "2i", 0.051, 0.7613, 0.5754], ["C", "2i", 0.118, 0.3609, 0.0121], ["C", "2i", 0.1761, 0.1282, 0.4252], ["C", "2i", 0.2083, 0.701, 0.6116], ["C", "2i", 0.3176, 0.6325, 0.5482], ["C", "2i", 0.3454, 0.568, 0.1023], ["H", "2i", 0.027, 0.314, 0.6841], ["H", "2i", 0.054, 0.371, 0.789], ["H", "2i", 0.14, 0.985, 0.755], ["H", "2i", 0.214, 0.632, 0.4005], ["H", "2i", 0.24, 0.881, 0.2403], ["H", "2i", 0.258, 0.0719, 0.3991], ["H", "2i", 0.314, 0.072, 0.0081], ["H", "2i", 0.332, 0.172, 0.6661], ["H", "2i", 0.353, 0.016, 0.1937], ["H", "2i", 0.376, 0.564, 0.4152], ["H", "2i", 0.428, 0.635, 0.158], ["H", "2i", 0.453, 0.109, 0.7298], ["H", "2i", 0.464, 0.208, 0.0519], ["O", "2i", 0.0305, 0.6814, 0.2631], ["O", "2i", 0.3444, 0.9636, 0.2513], ["O", "2i", 0.3579, 0.1507, 0.7311], ["O", "2i", 0.3609, 0.136, 0.0681], ["O", "2i", 0.409, 0.6276, 0.718], ["N", "2i", 0.029, 0.7862, 0.0065], ["N", "2i", 0.0314, 0.157, 0.36], ["N", "2i", 0.0311, 0.9039, 0.746], ["N", "2i", 0.0379, 0.2572, 0.5234], ["N", "2i", 0.0747, 0.8665, 0.9242], ["N", "2i", 0.1651, 0.3442, 0.2031], ["N", "2i", 0.1836, 0.1871, 0.5232], ["N", "2i", 0.1921, 0.4644, 0.9409], ["N", "2i", 0.2096, 0.4227, 0.1134], ["N", "2i", 0.2663, 0.6966, 0.7134], ["N", "2i", 0.3083, 0.618, 0.4408], ["N", "2i", 0.3355, 0.594, 0.9987], ["N", "2i", 0.4406, 0.5878, 0.6147]]}}, "measured": ["Measured at 100 K: a = 7.447 Å, b = 8.499 Å, c = 12.628 Å, α = 92.20°, β = 97.42° and γ = 108.67° (Palysaeva et al., Organic letters, 2014; COD 1513409). The relaxed volume is 5.1% smaller. In the measured cell, the relaxed fractional coordinates put every atom but H within 0.08 Å of its measured place, and every H within 0.23 Å. A measured place of H is often rough, above all where it was found with X-rays, which hardly see H and put it too near the atom that it is bonded to."], "notes_on_the_results": {"notes": ["DFT reaches this structure both by itself and after a learned potential has taken the relaxation's first steps. No distortion of lower symmetry was looked for, except any that an order of spins or orbitals brings, so the crystal may be unstable against one.", "Its volume ends 5% smaller than in the measured structure from which it began. The calculation leaves out thermal and zero-point expansion.", "The strongest bonds, judged by their lengths, form separate C₇H₅ON₁₃ and H₂O groups, and the shortest contact between those is H–O at 1.61 Å. Between atoms other than H it is O–O at 2.63 Å.", "No moments survive from a start with parallel spins.", "The band gap is direct, at the zone-boundary point k = (0, 0.5, 0). The conduction bands are as low at the zone-boundary point k = (−0.5, 0.5, 0.5), to within 0.01 eV. Here k is in the reciprocal axes of the conventional cell.", "In our tests on crystals of molecules, so narrow a gap in r²SCAN+rVV10 was typically 25 to 40% narrower than HSE06's, which may itself be too narrow."]}, "run_times": {"relaxation_and_ground_state": ["The learned potential PET-MAD, first guess at the structure, which DFT may not use (76 atoms): 55 s on 4 vCPUs (AMD EPYC).", "r²SCAN+rVV10 single point, 2 runs (76 atoms, 18 k-points, spin-polarised): 28 to 34 s each on 16 vCPUs (Intel Xeon).", "r²SCAN+rVV10 relaxation, 3 runs (76 atoms): from 50 s (12 k-points, 13 steps) to 69 s (75 k-points, 2 steps) on 16 vCPUs (Intel Xeon), summing to 3.0 min.", "r²SCAN+rVV10 single point with band energies, 2 runs (76 atoms, 18 k-points): 35 s (bands at 58 k-points) and 37 s (bands at 66 k-points) on 16 vCPUs (Intel Xeon).", "Together these used 87 vCPU-minutes."]}}